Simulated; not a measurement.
{"formula": "GdC6N9", "space_group": "Cmcm", "property": "effective masses", "method": {"name": "r²SCAN without spin–orbit coupling or phonons, as the bare bands' conductivity masses, averaged over each edge's carriers at 300 K", "program": "The DFT code and BoltzTraP2 26.3.1"}, "notes": ["A carrier's mass is the harmonic mean over directions.", "The distance to the next band is the least at one k-point, among the states within 0.1 eV of the edge.", "A density-of-states mass is that of one band with both spins which would hold as many carriers.", "Spin–orbit coupling on its heavy atoms can change the masses markedly.", "The moments are held in their order, which a real crystal may have lost at 300 K. Another order, even of nearly the same energy, can halve or double a heavy mass.", "Values are capped at 50 mₑ. A heavier mass is only rough, and the interpolation's noise can make it far too light.", "The remaining notes are on the crystal's structure and ground state.", "The gap in r²SCAN is typically 20 to 30% too narrow, by our tests.", "r²SCAN can choose the wrong magnetic order, or give one to a crystal that really has none."], "caution": "Some of these results are doubtful; see the notes after them.", "values": {"electron_mass_mₑ": "over 50", "electron_masses_by_direction_mₑ": {"along a": 37, "along c": "over 50", "along b": "over 50"}, "electron_density_of_states_mass_mₑ": 18, "effective_density_of_conduction_states_at_300_K_per_cm3": 1.9e+21, "conduction_bottom_at": "Γ", "distance_to_the_next_conduction_band_of_its_spin_eV": 0.0, "distance_to_the_conduction_bottom_of_the_other_spin_eV": 0.2, "hole_mass_mₑ": 6.8, "hole_masses_by_direction_mₑ": {"along a": 4.7, "along c": 5.2, "along b": 25}, "hole_density_of_states_mass_mₑ": 6.2, "effective_density_of_valence_states_at_300_K_per_cm3": 3.9e+20, "valence_top_at": "Γ", "distance_to_the_next_valence_band_of_its_spin_eV": 0.0, "distance_to_the_valence_top_of_the_other_spin_eV": 0.01}, "structure": {"cell": {"a": 7.714, "b": 11.497, "c": 10.264}, "sites": [["Gd", "4c", 0, 0.2137, 0.25], ["C", "8g", 0.1452, 0.9123, 0.25], ["C", "16h", 0.1462, 0.3562, 0.5527], ["N", "4c", 0, 0.9692, 0.25], ["N", "8f", 0, 0.3455, 0.0082], ["N", "8g", 0.2199, 0.3668, 0.25], ["N", "16h", 0.2162, 0.1378, 0.0991]], "relaxed_in": "r²SCAN", "starting_structure": "a calculated one from the Materials Project"}, "ground_state": {"method": "r²SCAN", "program": "dft", "energy_above_hull_meV_per_atom": 288, "magnetic_order": "ferromagnetic", "kind_of_order_is_decided_in_this_method": false}, "notes_on_the_results": {"notes": ["Electrons, whose edge lies at Γ: 37.2 mₑ along a, 69 along c and 190 along b, with a harmonic mean of 64. Their density-of-states mass, that of one band with both spins which would hold as many carriers as all their valleys do, is 18.1 mₑ. At the edge's own wavevector, the next band of its spin lies 0.06 eV higher. Among the states within 0.1 eV of the edge, that vertical distance falls to zero. The other spin's edge lies about 0.20 eV higher.", "HSE06 puts the conduction bottom in the other spin, so the electrons' masses may differ from these.", "The conduction bottom is probably gadolinium's empty 4f level, as it chiefly was in 161 of the 162 similar crystals with such heavy electrons whose edges we analysed. The electrons' masses then depend strongly on where that level falls, and in one repeat a second code's was nearly three times as heavy.", "The remaining notes are on the crystal's structure and ground state.", "The magnetic order is undecided, since the lowest states are too close to rank with confidence.", "The gap depends on the order: in r²SCAN and on the same k-points, another state, with opposed spins and no net moment, has a gap that is 0.05 eV wider."], "on_the_method": {"known_error": "We have no test on magnets or on bands as narrow as its electrons' and holes', whose masses depend strongly on the functional, and whose real carriers often hop as small polarons."}}, "run_times": {"this_property": ["r²SCAN single point with band energies, 6 runs (32 atoms, 96 k-points, spin-polarised): from 14 s (bands at 32 k-points) to 97 s (bands at 320 k-points) on 16 vCPUs (AMD EPYC), summing to 4.7 min.", "BoltzTraP2, band interpolation and Boltzmann transport (32 atoms, 24 bands, 208 irreducible k-points): 6 s on 4 vCPUs (Intel Xeon).", "Together these used 76 vCPU-minutes."]}}